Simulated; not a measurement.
{"formula": "TiFe6P4", "space_group": "P-6m2", "property": "plasma frequency and Fermi velocity", "method": {"name": "r²SCAN", "program": "The DFT code and BoltzTraP2 26.3.1", "known_error": "In our tests on 28 metals, its plasma frequencies missed the measured ones by 13% in the median and were mostly too high, most of all in the magnets Fe and FeSn, at 1.7 and 2.6 times the measured."}, "notes": ["BoltzTraP2 interpolated the bands from 247 irreducible k-points. The sums over the Fermi surface are at 300 K, without spin–orbit coupling. The plasma frequency is Drude's, unscreened. All electrons are taken to have one mean free path λ, which isn't calculated. Correlations that make electrons heavier are left out.", "These are the figures of the magnetic order that is given, and can change much with that order.", "The remaining notes are on the crystal's structure and ground state.", "r²SCAN puts the magnetic metals Cr, Fe and Co too low in energy beside many of their compounds, so one that has been made can seem unstable, most of all where that element is among its competing phases.", "r²SCAN can give a metal moments that are too large, or that the real one lacks, and can choose the wrong order."], "caution": "Some of these results are doubtful; see the notes after them.", "values": {"plasma_frequency_eV": 0.96, "rms_fermi_velocity_1e5_m_per_s": 1.49, "resistivity_times_mean_free_path_1e-16_ohm_m2": 85.2, "lowest_plasma_frequency_eV": 0.94, "highest_plasma_frequency_eV": 1.0, "resistivity_times_mean_free_path_along_best_axis_1e-16_ohm_m2": 77.1, "resistivity_times_mean_free_path_along_worst_axis_1e-16_ohm_m2": 89.8}, "structure": {"cell": {"a": 6.518, "c": 3.476}, "sites": [["Ti", "1a", 0, 0, 0], ["Fe", "3j", 0.5408, 0.4592, 0], ["Fe", "3k", 0.2011, 0.7989, 0.5], ["P", "1c", "1/3", "2/3", 0], ["P", "3k", 0.8213, 0.1787, 0.5]], "relaxed_in": "r²SCAN", "starting_structure": "a guess, made by putting other elements into another crystal's structure, and relaxing or resizing it with learned potentials"}, "ground_state": {"method": "r²SCAN", "program": "dft", "energy_above_hull_meV_per_atom": 56, "magnetic_order": "antiferromagnetic"}, "notes_on_the_results": {"notes": ["The plasma frequency is 0.94 eV in the ab plane and 1.00 along c, with a root mean square of 0.96. On their own k-mesh, these sums have 0.18 states per eV and atom at the Fermi level.", "The resistivity times λ is 89.8 × 10⁻¹⁶ Ω m² in the ab plane and 77.1 along c, with a harmonic mean of 85.2.", "In this method it has few carriers, whose number rests on a slight overlap of the bands, so these figures are only rough.", "The remaining notes are on the crystal's structure and ground state.", "In its magnetic order, a distortion shifts atoms by up to 0.04 Å, which is averaged out in the structure that is given."]}, "run_times": {"this_property": ["r²SCAN single point with band energies, 5 runs (22 atoms, 448 k-points, spin-polarised): from 36 s (bands at 42 k-points) to 4.3 min (bands at 247 k-points) on 16 vCPUs (AMD EPYC), summing to 9.7 min.", "BoltzTraP2, band interpolation and Boltzmann transport, 3 runs (22 atoms, 20 bands): from 3 s (42 irreducible k-points) to 6 s (247 irreducible k-points) on 4 vCPUs (AMD EPYC), summing to 13 s.", "Together these used 2.6 vCPU-hours."]}}